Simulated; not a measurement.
{"formula": "Ba2MnPt4Sn3", "space_group": "P-4m2", "property": "Bader charges", "method": {"name": "r²SCAN, with Bader's analysis of the density", "program": "our DFT code", "known_error": "In our tests on over 100 crystals, our DFT code's and VASP's mean charges of an element differed by 0.01 e in the median, and by about 0.3 e at most, in perchlorates, where our DFT code's match a calculation with all the electrons."}, "notes": ["Sites are numbered by element in the order of the structure's list, and are given only where an element's atoms differ by 0.05 e or more.", "A Bader charge is not an oxidation state: in a salt it's usually smaller, and in an alloy it also counts how the atoms share the space.", "Our own script averages the atoms' charges, and gives any maximum of the density on a bond between two like atoms of a non-metal or metalloid to those atoms.", "Electrons between the atoms, as in an electride, count as an atom's unless the density has a maximum there.", "The values leave out spin–orbit coupling.", "The remaining notes are on the crystal's structure and ground state.", "r²SCAN can give a metal moments that are too large, or that the real one lacks, and can choose the wrong order."], "values": {"mean_charges_e": {"Ba": 1.31, "Mn": 0.8, "Pt": -1.24, "Sn": 0.51}, "charges_of_unlike_sites_e": {"Pt1": -1.01, "Pt2": -1.02, "Pt3": -1.45, "Sn1": 0.42, "Sn2": 0.55}, "mean_basin_volumes_Å3": {"Ba": 25.3, "Mn": 14.9, "Pt": 27.2, "Sn": 21.0}}, "structure": {"cell": {"a": 4.712, "c": 10.693}, "sites": [["Ba", "2g", 0, 0.5, 0.2519], ["Mn", "1a", 0, 0, 0], ["Pt", "1c", 0.5, 0.5, 0.5], ["Pt", "1d", 0, 0, 0.5], ["Pt", "2g", 0, 0.5, 0.8777], ["Sn", "1b", 0.5, 0.5, 0], ["Sn", "2g", 0, 0.5, 0.6229]], "relaxed_in": "r²SCAN", "starting_structure": "a calculated one from the Alexandria database"}, "ground_state": {"method": "r²SCAN", "program": "our DFT code", "energy_above_hull_meV_per_atom": 73, "magnetic_order": "antiferromagnetic"}, "run_times": {"this_property": ["Our DFT code, r²SCAN single point with Bader charges (20 atoms, 243 k-points, spin-polarised): 81 s on 16 vCPUs (Intel Xeon)."]}}